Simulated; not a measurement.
{"formula": "YFeRuGe2", "space_group": "I-4m2", "property": "plasma frequency and Fermi velocity", "method": {"name": "r²SCAN", "program": "The DFT code and BoltzTraP2 26.3.1", "known_error": "In our tests on 28 metals, its plasma frequencies missed the measured ones by 13% in the median and were mostly too high, most of all in the magnets Fe and FeSn, at 1.7 and 2.6 times the measured."}, "notes": ["BoltzTraP2 interpolated the bands from 314 irreducible k-points. The sums over the Fermi surface are at 300 K, without spin–orbit coupling, averaged over magnetic domains. The plasma frequency is Drude's, unscreened. All electrons are taken to have one mean free path λ, which isn't calculated. Correlations that make electrons heavier are left out.", "These are the figures of the magnetic order that is given, and can change much with that order.", "The remaining notes are on the crystal's structure and ground state.", "r²SCAN puts the magnetic metals Cr, Fe and Co too low in energy beside many of their compounds, so one that has been made can seem unstable, most of all where that element is among its competing phases.", "r²SCAN can give a metal moments that are too large, or that the real one lacks, and can choose the wrong order."], "structure": {"cell": {"a": 3.985, "c": 10.737}, "sites": [["Y", "2a", 0, 0, 0], ["Fe", "2c", 0, 0.5, 0.25], ["Ru", "2d", 0, 0.5, 0.75], ["Ge", "4e", 0, 0, 0.3823]], "relaxed_in": "r²SCAN", "starting_structure": "a calculated one from the Open Quantum Materials Database"}, "values": {"plasma_frequency_eV": 2.54, "rms_fermi_velocity_1e5_m_per_s": 2.86, "resistivity_times_mean_free_path_1e-16_ohm_m2": 24.2, "lowest_plasma_frequency_eV": 2.52, "highest_plasma_frequency_eV": 2.54, "resistivity_times_mean_free_path_along_best_axis_1e-16_ohm_m2": 23.6, "resistivity_times_mean_free_path_along_worst_axis_1e-16_ohm_m2": 25.4}, "ground_state": {"method": "r²SCAN", "program": "dft", "energy_above_hull_meV_per_atom": 24, "magnetic_order": "antiferromagnetic"}, "notes_on_the_results": {"notes": ["The plasma frequency is 2.54 eV in the ab plane and 2.52 along c, with a root mean square of 2.54. On their own k-mesh, these sums have 0.51 states per eV and atom at the Fermi level.", "The resistivity times λ is 23.6 × 10⁻¹⁶ Ω m² in the ab plane and 25.4 along c, with a harmonic mean of 24.2."]}, "run_times": {"this_property": ["r²SCAN single point with band energies, 3 runs (10 atoms, 540 k-points, spin-polarised): from 31 s (bands at 134 k-points) to 63 s (bands at 320 k-points) on 16 vCPUs (AMD EPYC), summing to 2.4 min.", "BoltzTraP2, band interpolation and Boltzmann transport, 2 runs (10 atoms, 12 bands): 6 s (134 irreducible k-points) and 8 s (314 irreducible k-points) on 4 vCPUs (AMD EPYC).", "Together these used 39 vCPU-minutes."]}}